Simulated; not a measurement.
{"formula": "CuCrF6", "space_group": "R-3", "property": "refractive index and optical absorption", "method": {"name": "r²SCAN+U by independent particles, moved to HSE06's gap, without excitons, local fields, phonons or spin–orbit coupling", "program": "dft", "known_error": "We have no test on magnets, and in our tests on 54 other crystals with direct gaps over 1.2 eV, it missed the refractive index measured below the gap by 3% on average."}, "notes": ["The onsets share the error of HSE06's gap. In our tests on 44 magnetic insulators of 3d metals, HSE06 missed the measured gap, mostly an edge of absorption, by 0.7 eV on average, and was usually too wide.", "Coordinates of k are in the reciprocal axes of the conventional cell.", "The remaining notes are on the crystal's structure and ground state.", "r²SCAN+U can choose the wrong magnetic order, or give one to a crystal that really has none."], "caution": "Some of these results are doubtful; see the notes after them.", "structure": {"cell": {"a": 4.824, "c": 13.17}, "sites": [["Cu", "3a", 0, 0, 0], ["Cr", "3b", 0, 0, 0.5], ["F", "18f", 0.0034, 0.3616, 0.2492]], "relaxed_in": "r²SCAN+U (U = 1 eV on Cr)", "starting_structure": "a calculated one, made by putting other elements into a structure from the Materials Project or the Crystallography Open Database and relaxing it with the learned potential PET-OMat"}, "values": {"refractive_index_at_long_wavelengths": 2.44, "electronic_permittivity": 5.94, "refractive_index_at_589_nm": 2.37, "refractive_index_at_589_nm_by_polarisation": {"across c": 2.3, "along c": 2.51}, "birefringence_at_long_wavelengths": 0.173, "birefringence_at_589_nm": 0.208, "abbe_number": null, "onset_of_direct_absorption_at_1_per_μm_eV": 1.75, "onset_above_band_gap_eV": 0.02, "onset_of_direct_absorption_at_10_per_μm_eV": 1.78, "direct_absorption_at_589_nm_per_μm": 71, "efficiency_of_an_ideal_solar_cell_0.5_μm_thick_by_direct_absorption_percent": 24.8}, "ground_state": {"method": "r²SCAN+U", "program": "dft", "energy_above_hull_meV_per_atom": 0, "magnetic_order": "ferrimagnetic"}, "notes_on_the_results": {"notes": ["Every transition is moved up by 1.10 eV, which makes the least direct gap 1.75 eV, as in HSE06. That is also its band gap, to within 0.02 eV.", "The transition across r²SCAN+U's least direct gap, at the zone-boundary point k = (0.5, 0, 0.5), is weak: its Kane energy 2|p|²/m is 0.17 eV, as a mean over polarisations (0.12 across c and 0.27 along c). No transition at that point up to 3.0 eV higher has a mean Kane energy of 1 eV. But absorption is strong just above that gap, so the transition across the least direct gap doesn't describe the edge.", "Up to 9 eV, the mean ε₂, smoothed, has 7 peaks, of which the lowest in energy and the most prominent are 21 at 2.0 eV, 1.6 at 3.7 eV, 2.5 at 4.3 eV and 3.7 at 8.0 eV.", "Light of 589 nm lies above the direct gap, so the index there is the real part of a complex one, which we haven't tested and which can change fast with the wavelength. The mean index doesn't rise from 656 nm to 486, where it is 4.64 and 0.22, so it has no Abbe number.", "Sunlight (AM1.5G) offers 21.6 mA/cm² above the band gap of 1.73 eV, of which a film 500 nm thick on a mirror, with no reflection at its front, absorbs 18.8. With only the radiative loss of a perfect absorber with that gap, a film's efficiency would be 24.8%. That is as uncertain as the absorption near the edge.", "The shift exceeds the gap that it corrects, so the strength of the absorption near the edge is uncertain. Where that absorption is strong, the index is uncertain too, even at long wavelengths. In a magnet one shift for all transitions is crude, and those within an ion's own shell, which colour many such crystals, are missing.", "The remaining notes are on the crystal's structure and ground state.", "The crystal has moments on Cu, which has no U, and in our tests on such compounds the gap in r²SCAN+U was typically a third of HSE06's."]}, "run_times": {"this_property": ["HSE06 single point with band energies (8 atoms, 98 k-points, bands at 5 k-points, spin-polarised): 19 s on 16 vCPUs (AMD EPYC).", "r²SCAN+U single point with independent-particle optics, 2 runs (8 atoms, 448 k-points, spin-polarised): 32 s (1 k-point for the optics, 16 empty bands) and 4.7 min (27 empty bands) on 4 vCPUs (AMD EPYC).", "Together these used 26 vCPU-minutes."]}}